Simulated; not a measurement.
{"formula": "CrPdAl2", "space_group": "P4/mmm", "property": "altermagnetism and spin splitting", "method": {"name": "r²SCAN", "program": "dft", "known_error": "Its classing of a given order agreed with a second analysis for all 137 antiferromagnets in our tests, so it is as sure as the calculated order and structure."}, "notes": ["In the calculated order, spins are opposed in all of the Cr–Cr pairs at 3.10 Å and in none at 4.38 Å. The real crystal's pattern can be another.", "The remaining notes are on the crystal's structure and ground state.", "r²SCAN puts the magnetic metals Cr, Fe and Co too low in energy beside many of their compounds, so one that has been made can seem unstable, most of all where that element is among its competing phases.", "r²SCAN can give a metal moments that are too large, or that the real one lacks, and can choose the wrong order."], "structure": {"cell": {"a": 3.096, "c": 6.025}, "sites": [["Cr", "1a", 0, 0, 0], ["Pd", "1b", 0, 0, 0.5], ["Al", "2h", 0.5, 0.5, 0.2576]], "relaxed_in": "r²SCAN", "starting_structure": "a calculated one from the Alexandria database"}, "values": {"is_altermagnet": false, "largest_spin_moment_within_a_sphere_μB": 3.29}, "ground_state": {"method": "r²SCAN", "program": "dft", "energy_above_hull_meV_per_atom": 59, "magnetic_order": "antiferromagnetic"}, "notes_on_the_results": {"notes": ["It isn't an altermagnet, since a translation takes one spin's atoms to the other's, which makes the two spins' bands the same at every k-point. None of the orders that were searched is one."]}}